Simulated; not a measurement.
{"formula": "CaZn13", "space_group": "Fm-3c", "property": "optical response and colour of a metal", "method": {"name": "r²SCAN", "program": "dft", "known_error": "In our tests on 21 metals, its reflectance near 633 nm missed the measured one by 4 percentage points in the median, but by 19 to 28 in copper, TiN and AuAl₂, and in an earlier test by 38 in VN."}, "notes": ["The spectrum is that of independent particles, without local fields or spin–orbit coupling. The free electrons' damping isn't calculated, but taken as 0.1 eV. The transitions between bands are smeared by 0.1 eV, and their lifetimes, which would smooth peaks and dips, are left out.", "A reflectance is a flat surface's at normal incidence, and the colour is that of its mirror reflection in daylight. They and ε are means over polarisations. The film is free-standing and has that mean ε, and the sunlight is AM1.5G. The sphere is far smaller than the wavelength, and a value for a range is a mean over photon energy.", "The lowest plasmon is taken as the first energy at which ε₁ rises through zero with an ε₂ under 2, or under 5 if that zero is sharp. The strongest peak of energy loss can lie far higher. Over 8 eV ε₁ often grazes zero, so the plasmon can be many eV wide, and another zero could have counted. Its energy hasn't been tested against measurement."], "structure": {"cell": {"a": 12.027}, "sites": [["Ca", "8a", 0.25, 0.25, 0.25], ["Zn", "8b", 0, 0, 0], ["Zn", "96i", 0, 0.1201, 0.1796]], "relaxed_in": "r²SCAN", "starting_structure": "a calculated one from the Materials Project"}, "values": {"unscreened_plasma_energy_of_free_electrons_eV": 3.66, "lowest_plasmon_eV": 11.43, "interband_onset_eV": null, "reflectance_percent": {"450 nm": 72, "550 nm": 70, "633 nm": 69, "650 nm": 68}, "permittivity_at_633_nm": {"ε1": -7.3, "ε2": 49}, "interband_ε2": {"0.5 eV": 38, "0.75 eV": 40, "1 eV": 56, "1.25 eV": 71, "1.5 eV": 56, "2 eV": 47, "3 eV": 21, "5 eV": 3.7}, "plasmonic_quality_−ε1/ε2_at_633_nm": 0.15, "colour_CIELAB": {"L*": 87, "a*": 1, "b*": -1, "C*": 1}, "sunlight_absorbed_by_an_opaque_piece_percent": 31, "daylight_through_a_10_nm_film_percent": 9, "absorption_of_a_small_sphere_in_water_um2_per_um3": {"400 to 700 nm": 7.4, "700 to 1350 nm": 2.3}, "mean_interband_ε2_from_800_to_2500_nm": 53}, "ground_state": {"method": "r²SCAN", "program": "dft", "energy_above_hull_meV_per_atom": 4, "magnetic_order": "none"}, "notes_on_the_results": {"notes": ["The DFT code found the electrons' ground state again for the spectrum, with its own PAW datasets, at the structure that an earlier build had relaxed. The spectrum's ε₁ includes, at each photon energy, the part from the empty bands above those that are summed, and from the atoms' cores where their datasets allow that.", "The mean ε₁ first rises through zero at 0.51 eV, but with an ε₂ of 48 that is too damped to count as a plasmon. The lowest zero that is sharp, or has little loss, is the plasmon at 11.43 eV.", "Up to 8 eV, the mean ε₂ of the transitions between bands has a local peak of 72 at 1.2 eV. It is already over 1 at 0.3 eV, the lowest energy that is looked at, so no onset is given. A clear window, in which it stays under 1 just above the plasmon, is looked for only where the plasmon lies under 5 eV.", "The absorption of a small sphere of it in water has no strong, clear peak between 0.5 and 5 eV, but rises to 74 μm² per μm³ by 5 eV. The sphere's plasmon needs ε₁ near −3.5 and a small ε₂.", "ε₁ only grazes zero at the plasmon of 11.43 eV, so a small change in ε₁ would remove that crossing. At energies just above the plasmon it stays under 0.01, and it turns negative again at 11.54 eV. Its widest positive stretch after that is from 12.21 eV to the spectrum's end, at 21.33 eV."]}, "run_times": {"this_property": ["r²SCAN single point with independent-particle optics (28 atoms, 5×5×5 k-mesh, 142 empty bands, k·p interpolation between the k-points): 1.8 min on 16 vCPUs (Intel Xeon)."]}}